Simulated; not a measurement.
{"series": "Reduction of M(IV) with 3 × fluoride, at a net charge of −1, to M(III), with no proton", "what_changes": "the element M", "about": "These values are gathered from the members' own records, and the series may have further members that aren't given here. A pair of members is compared in the methods that have both. The methods disagree on it if two put it in opposite orders, each by more than any stated margin, and it's otherwise too close to tell if one is within that margin. Signs are counted likewise. A percentage is null where the mean size is within the margin. Agreement between methods doesn't show that they're right.", "quantities": [{"quantity": "standard potential against the hydrogen electrode, in V, with 12 outer waters", "methods_and_checks": ["Single points in def2-TZVPD and SMD water, with any CCSD(T) in a local approximation (DLPNO) and near its basis limit, on B3LYP-D4's structures and vibrations of the lowest forms that a learned potential proposed, at 25 °C. Any CCSD(T) has ωB97M-V's outer waters. All methods share their arrangements, which scatter by about 6 kJ/mol a solute, so small differences between members may be chance. Against 76 potentials that were measured, or follow from measured constants, ωB97M-V's values with 12 outer waters were 0.20 V off on average (34% of their mean size), with a mean error of +0.12. The other methods' average misses were: PBE0-D3(BJ) 0.19, r²SCAN-D4 0.31, CCSD(T) 0.08 (on 12). Between like-charged cases that differ only in the ion or the ligand, the 104 changes were off by 35% of their measured mean size, and 96% of the 83 of 0.2 V or more had the right sign. Within one oxidation state, the 46 changes were off by 14% of their measured mean size, and 100% of the 35 of 0.2 V or more had the right sign. The check of ωB97M-V, whose marks were 0.3 V, 50% and 85%, was passed."], "members": [{"member": "Ti", "note": "[TiF₃(OH)₂]⁻ + e⁻ ⇌ [TiF₃(OH)₂]²⁻.", "ωB97M-V": -0.75, "PBE0-D3(BJ)": -0.87, "r²SCAN-D4": -1.35}, {"member": "Ru", "note": "[RuF₃(OH)₂(H₂O)]⁻ + e⁻ ⇌ [RuF₃(OH)₂(H₂O)]²⁻.", "ωB97M-V": 0.44, "PBE0-D3(BJ)": 0.17, "r²SCAN-D4": -0.2}], "agreement": {"margin": 0.05, "all methods": {"on_each_member's_sign": {"agree": 1, "disagree": 1}, "on_each_pair's_order": {"agree": 1, "disagree": 0}}, "PBE0-D3(BJ) against ωB97M-V": {"on_each_member's_sign": {"agree": 2, "disagree": 0}, "on_each_pair's_order": {"agree": 1, "disagree": 0}, "mean_difference": -0.195, "mean_absolute_difference_as_percent_of_the_mean_size": 32.8, "mean_absolute_difference_in_changes_between_members_as_percent_of_their_mean_size": 12.6}, "r²SCAN-D4 against ωB97M-V": {"on_each_member's_sign": {"agree": 1, "disagree": 1}, "on_each_pair's_order": {"agree": 1, "disagree": 0}, "mean_difference": -0.62, "mean_absolute_difference_as_percent_of_the_mean_size": 104.2, "mean_absolute_difference_in_changes_between_members_as_percent_of_their_mean_size": 3.4}}}, {"quantity": "standard potential against the hydrogen electrode, in V, with no outer waters", "methods_and_checks": ["Single points in def2-TZVPD and SMD water, with any CCSD(T) in a local approximation (DLPNO) and near its basis limit, on B3LYP-D4's structures and vibrations of the lowest forms that a learned potential proposed, at 25 °C. Each species' form was chosen by ωB97M-V, allowing for outer waters, and so needn't be its lowest without them, or in another method. Against 76 potentials that were measured, or follow from measured constants, ωB97M-V's values with no outer waters were 0.47 V off on average (83% of their mean size), with a mean error of +0.43. The other methods' average misses were: PBE0-D3(BJ) 0.36, r²SCAN-D4 0.27, LC-ωPBE-D3(BJ) 0.44, CCSD(T) 0.29 (on 12). Between like-charged cases that differ only in the ion or the ligand, the 104 changes were off by 29% of their measured mean size, and 99% of the 83 of 0.2 V or more had the right sign. Within one oxidation state, the 46 changes were off by 18% of their measured mean size, and 100% of the 35 of 0.2 V or more had the right sign. The check of ωB97M-V, whose marks were 0.3 V, 50% and 85%, was missed."], "members": [{"member": "Ti", "note": "[TiF₃(OH)₂]⁻ + e⁻ ⇌ [TiF₃(OH)₂]²⁻.", "ωB97M-V": -1.22, "PBE0-D3(BJ)": -1.55, "r²SCAN-D4": -2.01, "LC-ωPBE-D3(BJ)": -1.3}, {"member": "Ru", "note": "[RuF₃(OH)₂(H₂O)]⁻ + e⁻ ⇌ [RuF₃(OH)₂(H₂O)]²⁻.", "ωB97M-V": 0.02, "PBE0-D3(BJ)": -0.48, "r²SCAN-D4": -0.86, "LC-ωPBE-D3(BJ)": -0.27}], "agreement": {"margin": 0.05, "all methods": {"on_each_member's_sign": {"agree": 1, "disagree": 0, "too_close_to_tell": 1}, "on_each_pair's_order": {"agree": 1, "disagree": 0}}, "PBE0-D3(BJ) against ωB97M-V": {"on_each_member's_sign": {"agree": 1, "disagree": 0, "too_close_to_tell": 1}, "on_each_pair's_order": {"agree": 1, "disagree": 0}, "mean_difference": -0.415, "mean_absolute_difference_as_percent_of_the_mean_size": 66.9, "mean_absolute_difference_in_changes_between_members_as_percent_of_their_mean_size": 13.7}, "r²SCAN-D4 against ωB97M-V": {"on_each_member's_sign": {"agree": 1, "disagree": 0, "too_close_to_tell": 1}, "on_each_pair's_order": {"agree": 1, "disagree": 0}, "mean_difference": -0.835, "mean_absolute_difference_as_percent_of_the_mean_size": 134.7, "mean_absolute_difference_in_changes_between_members_as_percent_of_their_mean_size": 7.3}, "LC-ωPBE-D3(BJ) against ωB97M-V": {"on_each_member's_sign": {"agree": 1, "disagree": 0, "too_close_to_tell": 1}, "on_each_pair's_order": {"agree": 1, "disagree": 0}, "mean_difference": -0.185, "mean_absolute_difference_as_percent_of_the_mean_size": 29.8, "mean_absolute_difference_in_changes_between_members_as_percent_of_their_mean_size": 16.9}}}]}